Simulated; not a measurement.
{"formula": "RbBa2CrBr8", "space_group": "P2/m", "property": "altermagnetism and spin splitting", "method": {"name": "r²SCAN+U+rVV10 (U = 1 eV on Cr)", "program": "dft", "known_error": "Its classing of a given order agreed with a second analysis for all 137 antiferromagnets in our tests, so it is as sure as the calculated order and structure."}, "notes": ["The remaining notes are on the crystal's structure and ground state.", "In our tests on five chlorides and bromides, the gap in r²SCAN with a U was up to 1.5 eV too narrow.", "r²SCAN+U+rVV10 can choose the wrong magnetic order, or give one to a crystal that really has none."], "values": {"is_altermagnet": false, "largest_spin_moment_within_a_sphere_μB": 2.91}, "structure": {"cell": {"a": 7.246, "b": 6.939, "c": 9.085, "beta": 113.18}, "sites": [["Rb", "1a", 0, 0, 0], ["Ba", "2n", 0.4461, 0.5, 0.7232], ["Cr", "1g", 0.5, 0, 0.5], ["Br", "2m", 0.4505, 0, 0.7637], ["Br", "2n", 0.2036, 0.5, 0.9382], ["Br", "4o", 0.2299, 0.2487, 0.3866]], "relaxed_in": "r²SCAN+U+rVV10 (U = 1 eV on Cr)", "starting_structure": "a calculated one from the Alexandria database"}, "ground_state": {"method": "r²SCAN+U+rVV10", "program": "dft", "energy_above_hull_meV_per_atom": 62, "magnetic_order": "antiferromagnetic"}, "notes_on_the_results": {"notes": ["In the calculated order, spins are opposed in all of the Cr–Cr pairs at 6.94 Å and in all at 7.25 Å. The real crystal's pattern can be another.", "It isn't an altermagnet, since a translation takes one spin's atoms to the other's, which makes the two spins' bands the same at every k-point. None of the orders that were searched is one.", "The remaining notes are on the crystal's structure and ground state.", "The crystal's relaxation began in space group P-1 with 12 atoms in the primitive cell, and ended within 0.03 Å of the higher symmetry of space group P2/m."]}}